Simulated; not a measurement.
{"formula": "Fr2RbAmCl6", "space_group": "Fm-3m", "property": "band gap", "method": {"name": "HSE06, without phonons or spin–orbit coupling", "program": "our DFT code", "known_error": "We have no test on such magnets, and in our tests on four magnetic dioxides of actinides HSE06 missed the measured gap by 0.3 eV on average."}, "notes": ["The least direct gap is taken within one spin.", "With americium this gap may depend on the code: in our one test, of its diiodide, VASP's was 0.4 eV narrower than our DFT code's.", "Spin–orbit coupling, which is left out, splits a partly filled f shell, and may change this gap markedly.", "The remaining notes are on the crystal's structure and ground state.", "Nearly all the compounds of Am and Fr from which the hull is built are copies of like elements' compounds, so a missing competing phase is likelier than usual.", "A partly filled 5f shell has several states in r²SCAN, and a calculation can end in one that is up to 0.1 eV per atom above the lowest, with another gap and another ranking of the magnetic orders. In our tests against measurement, r²SCAN bound trivalent americium too weakly, by about 0.8 eV for each Am atom, and tetravalent by 0.4. So it can make americium divalent where it really isn't.", "The ground state's moments on americium are the spins alone, without the orbital moments that spin–orbit coupling brings. In trivalent americium, the usual kind, the orbital moment cancels the spin, so americium may really have no moment.", "r²SCAN puts the filled 5f levels of americium too high and the empty ones too low, so the real gap may be much wider than r²SCAN's, as it was by 1.5 to 2 eV in our tests of three dioxides.", "r²SCAN+rVV10 can choose the wrong magnetic order, or give one to a crystal that really has none."], "caution": "The crystal's structure or ground state is in some doubt; see the notes after the results.", "values": {"band_gap_eV": 3.12, "gap_type": "indirect", "valence_top_at": "Γ", "conduction_bottom_at": "L", "least_direct_gap_eV": 3.2, "least_direct_gap_at": "Γ", "band_gap_with_spin_orbit_eV": null}, "structure": {"cell": {"a": 11.469}, "sites": [["Fr", "8c", 0.25, 0.25, 0.25], ["Rb", "4a", 0, 0, 0], ["Am", "4b", 0.5, 0.5, 0.5], ["Cl", "24e", 0.2658, 0, 0]], "relaxed_in": "r²SCAN+rVV10", "starting_structure": "a guess, made by putting other elements into another crystal's structure, with its cell estimated from like compounds, by learned potentials and a fit to DFT's volumes"}, "ground_state": {"method": "r²SCAN+rVV10", "program": "our DFT code", "energy_above_hull_meV_per_atom": 40, "band_gap_eV": 0.68, "band_gap_with_spin_orbit_eV": 0.49, "magnetic_order": "ferromagnetic", "kind_of_order_is_decided_in_this_method": false}, "notes_on_the_results": {"notes": ["Both edges belong to the majority spin.", "HSE06 with spin–orbit coupling isn't set up here for magnets. The change that the coupling makes in r²SCAN+rVV10 would leave a gap of 2.94 eV, but what it does to this partly filled shell there needn't hold in HSE06.", "The remaining notes are on the crystal's structure and ground state.", "The magnetic order is undecided, since the lowest states are too close to rank with confidence. The spins lie 8.0 Å or more apart and hardly couple, so they would be paramagnetic at all but the lowest temperatures.", "A distortion to a lower symmetry strains the crystal by up to 1.5%, which is averaged out in the structure that is given."]}, "run_times": {"this_property": ["Our DFT code, HSE06 single point with band energies, 2 runs (10 atoms, 3×3×3 k-mesh, bands at 4 k-points, spin-polarised): 3.5 to 6.8 min each on 32 vCPUs (Intel Xeon).", "Our DFT code, PBEsol+U single point, 2 runs (10 atoms, 9 k-points, spin-polarised): 13 to 14 s each on 4 vCPUs (Intel Xeon).", "Our DFT code, PBEsol+U search for the lowest filling of the orbitals (10 atoms, 9 k-points, spin-polarised, light settings): 39 s on 4 vCPUs (Intel Xeon).", "Together these used 5.6 vCPU-hours."]}}